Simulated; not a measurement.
{"formula": "FeSn2", "space_group": "I4/mcm", "property": "lattice thermal conductivity", "of": {"temperature_K": 600}, "method": {"name": "the phonons' Boltzmann equation with three-phonon, four-phonon and isotope scattering but none by electrons or spins, and wave-like tunnelling between branches, on forces from r²SCAN", "program": "The DFT code, phono3py 4.13 and FourPhonon 1.3, with our own scripts for the force constants", "known_error": "In our test on six metals, against the lattice's part in published calculations that have the electrons' scattering, three came within 15% and three were about 2 to 4 times too high, and four carbides and nitrides that we checked for their high values were 4 to 9 times too high."}, "notes": ["The conductivity is a mean over directions, for the perfect lattice as it is at 0 K, whether or not that survives to this temperature.", "The force constants were fitted to the forces in 54 randomly displaced supercells, without the long-range forces of Born charges, which need a gap.", "The forces are those of its antiferromagnetic order at 0 K. Heat that the spins carry is left out, and so is their scattering of phonons.", "In r²SCAN the crystal has no gap, or one of under 0.1 eV. Heat that electrons carry, which is most of a good metal's, is left out, and so is their scattering of phonons. In our test, InAs, InSb and black phosphorus, whose calculated gaps are under 0.1 eV, came within 13% of their measured conductivities. Cu, TiC and θ-TaN came within 15% of the lattice's part in published calculations that have that scattering, but W was 4 times as high. Al was about 2 to 3.5 times as high as published even without it.", "The strongest bonds set the cubic forces' share, which says little of a loosely held atom.", "The carriers' medians are weighted by the heat that each mode carries, and that of the free path needn't be the product of the other two. These medians follow whichever modes still carry the heat, so more scattering can raise them.", "Branches are counted from the lowest at each wavevector.", "The phonons' mesh has 2,106 wavevectors, and a listed mode's share of the heat is that of all its equivalent wavevectors together. The modes nearest Γ also stand for the longer waves that the mesh misses, so their shares, and those of the lowest frequencies, depend on the mesh.", "Tunnelling between branches is in the conductivity, and is left out of the shares of the heat and of the medians. Tunnelling isn't calculated again for any figure in grains, with one isotope or without four-phonon scattering.", "The grains' walls are taken to scatter every phonon.", "The heat capacity and the diffusivity too are the vibrations' alone.", "The supercells' electrons are smeared by 0.2 eV, which weakens any anomaly that comes from the Fermi surface.", "Wavevectors q are in the reciprocal axes of the conventional cell.", "The values leave out spin–orbit coupling.", "The remaining notes are on the crystal's structure and ground state.", "r²SCAN puts the magnetic metals Cr, Fe and Co too low in energy beside many of their compounds, so one that has been made can seem unstable, most of all where that element is among its competing phases. r²SCAN puts grey tin, the reference for Sn, about 0.1 eV per atom too far below white tin, the metal (against the real difference in Mehl et al., arXiv:2010.07168). So a metal's formation energy can be about 0.1 eV too high for each Sn atom, as our fit to measured intermetallics also finds, with a wide scatter. That changes its energy above the hull only where elemental Sn is a competing phase.", "r²SCAN can give a metal moments that are too large, or that the real one lacks, and can choose the wrong order."], "structure": {"cell": {"a": 6.589, "c": 5.311}, "sites": [["Fe", "4a", 0, 0, 0.25], ["Sn", "8h", 0.1611, 0.6611, 0]], "relaxed_in": "r²SCAN", "starting_structure": "a measured one from the Crystallography Open Database"}, "values": {"conductivity_W_per_m_K": 2.5, "conductivity_by_axis_W_per_m_K": {"a": 2.3, "b": 2.3, "c": 2.9}, "isotopically_pure_conductivity_W_per_m_K": 2.5, "conductivity_in_100_nm_grains_W_per_m_K": 1.9, "lattice_thermal_diffusivity_mm2_per_s": 1.2, "isochoric_heat_capacity_MJ_per_m3_K": 2.14, "heat_carriers": {"median_free_path_nm": 17, "median_speed_km_per_s": 2.4, "median_lifetime_ps": 6.5, "percent_of_heat_capacity_that_carries_half_the_heat": 0.94}, "frequency_below_which_heat_is_carried_cm-1": {"50%": 51, "90%": 137}, "percent_of_heat_by_frequency_cm-1": {"0 to 20": 6, "20 to 40": 34, "40 to 60": 19, "60 to 80": 10, "80 to 100": 7, "100 to 120": 8, "120 to 140": 6, "140 to 160": 6, "over 160": 3}, "percent_of_heat_by_branch": {"1": 17, "2": 23, "3": 33, "4": 2, "5": 1, "6": 5, "7 to 18": 19}, "modes_that_carry_the_most_heat": [{"branch": 3, "at": "q = (1/9, 0, 0)", "equivalent_wavevectors": 4, "frequency_cm-1": 26, "speed_km_per_s": 4.5, "lifetime_ps": 50, "percent_of_heat": 5.7}, {"branch": 3, "at": "q = (1/9, 0, 1/13)", "equivalent_wavevectors": 8, "frequency_cm-1": 32, "speed_km_per_s": 4.2, "lifetime_ps": 23, "percent_of_heat": 3.7}, {"branch": 3, "at": "q = (0, 0, 1/13)", "equivalent_wavevectors": 2, "frequency_cm-1": 22, "speed_km_per_s": 4.6, "lifetime_ps": 63, "percent_of_heat": 3.0}, {"branch": 2, "at": "q = (1/9, 0, 1/13)", "equivalent_wavevectors": 8, "frequency_cm-1": 21, "speed_km_per_s": 2.7, "lifetime_ps": 45, "percent_of_heat": 3.0}, {"branch": 3, "at": "q = (1/9, 1/9, 1/13)", "equivalent_wavevectors": 8, "frequency_cm-1": 40, "speed_km_per_s": 4.2, "lifetime_ps": 12, "percent_of_heat": 1.8}, {"branch": 2, "at": "q = (1/9, 1/9, 0)", "equivalent_wavevectors": 4, "frequency_cm-1": 24, "speed_km_per_s": 2.8, "lifetime_ps": 47, "percent_of_heat": 1.8}, {"branch": 3, "at": "q = (1/9, 1/9, 0)", "equivalent_wavevectors": 4, "frequency_cm-1": 35, "speed_km_per_s": 4.3, "lifetime_ps": 19, "percent_of_heat": 1.7}, {"branch": 2, "at": "q = (1/9, 0, 0)", "equivalent_wavevectors": 4, "frequency_cm-1": 16, "speed_km_per_s": 2.8, "lifetime_ps": 38, "percent_of_heat": 1.7}], "heat_capacity_weighted_anharmonic_linewidth_percent_of_frequency": 3.3, "cubic_forces_at_classical_thermal_displacements_percent_of_harmonic": 25, "four_phonon_percent_of_heat_carrying_phonons_scattering": 13, "tunnelling_percent_of_conductivity": 5}, "ground_state": {"method": "r²SCAN", "program": "dft", "energy_above_hull_meV_per_atom": 124, "magnetic_order": "antiferromagnetic"}, "notes_on_the_results": {"notes": ["The conductivity would be 18% higher without four-phonon scattering, and 1% lower in the relaxation-time approximation.", "Our own correction for the longest sound waves, which phono3py's mesh samples poorly, gives 11% of the conductivity.", "A separate calculation of its harmonic spectrum, by frozen waves, found no imaginary mode at its own wavevectors."]}, "run_times": {"this_property": ["Drawing of randomly displaced supercells: 1 s on 4 vCPUs (AMD EPYC).", "r²SCAN single point, 58 runs (spin-polarised): from 1.7 min (36 atoms, 3×3×3 k-mesh) to 1.7 h (60 atoms, 48 k-points) on 16 vCPUs, summing to 8.7 h.", "phono3py and FourPhonon, phonon Boltzmann transport with three-phonon scattering and randomly sampled four-phonon processes, after a fit of force constants to given forces (6 atoms, 2,106 three-phonon q-points): 2.8 min on 16 vCPUs (AMD EPYC).", "Together these used 140 vCPU-hours."]}}